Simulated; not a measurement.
{"formula": "BaSnH2Cl8", "space_group": "P-1", "property": "orbital make-up of the electronic states", "method": {"name": "r²SCAN+rVV10, with Löwdin's projections of the states", "program": "our DFT code", "known_error": "In our tests on 61 crystals, our DFT code and VASP agreed within 0.05 eV on a centre and 1 point on a share nine times in ten, but another choice of orbitals often changes a share by 10 to 60% of itself, and typically moves a centre by 0.1 eV, or by 0.3 for an early metal's d and 0.7 for a metal's p."}, "notes": ["Our DFT code projects the states on free atoms' orbitals, made orthogonal by Löwdin's method, and our own script averages over energy, so counts and shares are approximate.", "A shell's centre is the mean energy of the middle 80% of its filled states, over all its element's atoms, and its marks are the means around their 10% and 90% points. Its count includes its share of the bonds, so a formally empty shell has one too.", "Energies are from the valence-band top, and states are counted down to −12 eV, or −17 for Ba 5p, Sn 5s, Sn 5p and Cl 3p. A shell may have gaps between its marks, so its centre is a mean and needn't be a level. Weight in a distant band can pull a mark far out, and the centre too.", "The shares of the highest filled and the lowest empty state are means over any states that are degenerate with them. Those within 0.3 eV can differ, since a flatter band nearby can outweigh that state.", "The rest of the states lies in shells that aren't named, such as most elements' outer s, or in no orbital, as between the atoms. Most metals' empty p shells aren't projected on, so their neighbours' counts and shares take in part of that weight.", "The empty d shell of Ba is projected on for the shares, and not for the counts.", "The d shell of Ba is wide enough to take in part of the neighbours' states, so its weight in the filled states can be too high.", "These states are calculated without spin–orbit coupling, which would split Ba 5p and Sn 5p.", "The remaining notes are on the crystal's structure and ground state.", "The gap of a halide in r²SCAN+rVV10 is typically 25 to 35% too narrow, by our tests."], "structure": {"cell": {"a": 6.083, "b": 6.598, "c": 8.601, "alpha": 82.53, "beta": 66.31, "gamma": 77.48}, "sites": [["Ba", "1a", 0, 0, 0], ["Sn", "1b", 0, 0, 0.5], ["H", "2i", 0.2817, 0.588, 0.7296], ["Cl", "2i", 0.2268, 0.1398, 0.6267], ["Cl", "2i", 0.224, 0.6531, 0.5142], ["Cl", "2i", 0.304, 0.0602, 0.2063], ["Cl", "2i", 0.3036, 0.5434, 0.8797]], "relaxed_in": "r²SCAN+rVV10", "starting_structure": "a calculated one from the Alexandria database"}, "values": {"filled_shells": {"Ba 5p": {"electrons_per_atom": 6.0, "centre_eV": -11.19, "lower_mark_eV": -11.4, "upper_mark_eV": -11.1}, "Sn 5s": {"electrons_per_atom": 1.1, "centre_eV": -7.89, "lower_mark_eV": -14.7, "upper_mark_eV": -5.8}, "Sn 5p": {"electrons_per_atom": 1.8, "centre_eV": null, "lower_mark_eV": null, "upper_mark_eV": -2.9}, "H 1s": {"electrons_per_atom": 0.5, "centre_eV": -5.23, "lower_mark_eV": -5.6, "upper_mark_eV": -5.0}, "Cl 3p": {"electrons_per_atom": 5.5, "centre_eV": -1.57, "lower_mark_eV": -4.1, "upper_mark_eV": -0.4}}, "shares_within_0.3_eV_of_the_valence_band_top_percent": {"Cl 3p": 99, "the rest": 1}, "shares_within_0.3_eV_of_the_conduction_band_bottom_percent": {"Cl 3p": 45, "Sn 5s": 42, "Ba 5d": 4, "the rest": 8}, "shares_of_the_highest_filled_state_percent": {"Cl 3p": 99, "the rest": 1}, "shares_of_the_lowest_empty_state_percent": {"Cl 3p": 41, "Sn 5s": 41, "Ba 5d": 6, "H 1s": 1, "the rest": 13}}, "ground_state": {"method": "r²SCAN+rVV10", "program": "our DFT code", "energy_above_hull_meV_per_atom": 53, "magnetic_order": "none"}, "notes_on_the_results": {"notes": ["Part of Sn 5p lies far down, among the s bands, which pull its lower mark down to −14.1 eV, and can pull its centre too, which comes out at −6.98 eV, so neither is given as a value.", "The highest energy at which Ba 5p holds most of the states is −11.02 eV, and the next band begins 4.55 eV above that."]}, "run_times": {"this_property": ["Our DFT code, r²SCAN+rVV10 single point with density of states, 2 runs (12 atoms, 80 k-points, 630-point k-mesh for the density of states): 49 to 62 s each on 16 vCPUs (Intel Xeon).", "Of these, the runs added for the analysis of the shells (methods run: r²SCAN+rVV10) used 17 vCPU-minutes.", "Of these, the runs added for the analysis of the band edges (methods run: r²SCAN+rVV10) used 13 vCPU-minutes.", "A calculation may also rest on runs that weren't added for it."]}}